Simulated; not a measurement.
{"formula": "Sr2CuInO3S", "space_group": "P4/nmm", "property": "dielectric response", "method": {"name": "r²SCAN perturbation theory, at 0 K", "program": "dft", "known_error": "In our tests against measurements, in r²SCAN, electronic permittivities under 5, in transition metals' compounds, were typically 10% off (4 crystals)."}, "notes": ["In our tests on crystals that have gaps under 1.5 eV and no Pb or Bi, the electronic permittivity was up to 40% off.", "Our six compounds of Cu had electronic permittivities 15 to 38% too high.", "The indices and the reflectance, at normal incidence, hold well below the gap and above the vibrations, and the polarisability is by Clausius and Mossotti's relation. A single permittivity is a mean over directions, and the single index and the reflectance follow from the mean electronic permittivity. The principal indices are listed lowest first, and the birefringence is their spread.", "Tensors have x along a and y in the plane of a and b, and a Born tensor is that of the atom at its site's listed position, with a row for each direction of the field. An element's sites are numbered in the structure's order.", "The listed frequencies are harmonic, at Γ and transverse, with each degenerate set given once, and a negative one is imaginary. Stability away from Γ wasn't calculated.", "The remaining notes are on the crystal's structure and ground state.", "r²SCAN puts Cu's and Ag's filled d levels too high, so such a compound's gap is typically 0.8 to 1.5 eV too narrow, and can close."], "caution": "Some of these results are doubtful; see the notes after them.", "structure": {"origin_choice": 2, "cell": {"a": 4.09, "c": 15.518}, "sites": [["Sr", "2c", 0.25, 0.25, 0.1767], ["Sr", "2c", 0.25, 0.25, 0.4132], ["Cu", "2a", 0.75, 0.25, 0], ["In", "2c", 0.25, 0.25, 0.6998], ["O", "2c", 0.25, 0.25, 0.5651], ["O", "4f", 0.75, 0.25, 0.276], ["S", "2c", 0.25, 0.25, 0.9158]], "relaxed_in": "r²SCAN", "starting_structure": "a calculated one from the Materials Cloud three-dimensional crystals database, as copied in the data set Massive Atomic Diversity"}, "values": {"static_permittivity": null, "electronic_permittivity": 4.93, "ionic_permittivity": null, "refractive_index": 2.22, "principal_refractive_indices": [2.147, 2.255, 2.255], "birefringence": 0.108, "reflectance_below_the_gap": 0.144, "electronic_polarisability_Å3_per_formula_unit": 17.6, "static_permittivity_tensor": null, "electronic_permittivity_tensor": [[5.09, 0, 0], [0, 5.09, 0], [0, 0, 4.61]], "born_charges_e": [{"site": "Sr1", "mean": 2.54, "tensor": [[2.57, 0, 0], [0, 2.57, 0], [0, 0, 2.48]]}, {"site": "Sr2", "mean": 2.64, "tensor": [[2.29, 0, 0], [0, 2.29, 0], [0, 0, 3.34]]}, {"site": "Cu", "mean": 0.85, "tensor": [[1.1, 0, 0], [0, 1.1, 0], [0, 0, 0.33]]}, {"site": "In", "mean": 3.25, "tensor": [[3.26, 0, 0], [0, 3.26, 0], [0, 0, 3.24]]}, {"site": "O1", "mean": -2.46, "tensor": [[-1.94, 0, 0], [0, -1.94, 0], [0, 0, -3.5]]}, {"site": "O2", "mean": -2.39, "tensor": [[-2.08, 0, 0], [0, -2.92, 0], [0, 0, -2.18]]}, {"site": "S", "mean": -2.03, "tensor": [[-2.28, 0, 0], [0, -2.28, 0], [0, 0, -1.54]]}], "infrared_active_frequencies_cm-1": [-33, 55, 78, 104, 132, 145, 157, 167, 191, 263, 317, 610, 655], "permittivity_that_each_adds": null, "other_optical_frequencies_cm-1": [30, 43, 60, 93, 102, 135, 150, 185, 186, 187, 199, 219, 263, 265, 396, 596, 656], "highest_polar_longitudinal_frequency_cm-1": 686}, "ground_state": {"method": "r²SCAN", "program": "dft", "energy_above_hull_meV_per_atom": 68, "magnetic_order": "none"}, "notes_on_the_results": {"notes": ["The least direct gap is only 1.20 eV in r²SCAN, whose gaps are usually too narrow, so the electronic permittivity and the figures that follow from it may be too large. In our tests r²SCAN's ε∞ was 7% above measurement in GaAs, but 29% in Cu₂O, whose band edge has d states.", "The static permittivity is too unsure to count as a result. A vibration at Γ is imaginary, at 33i cm⁻¹, so in r²SCAN the crystal would distort, unless zero-point motion or heat holds it. The ions' response holds only at a minimum. Moving the atoms along the vibration at 33i cm⁻¹ would lower the space group to Aem2 or Pmn2_1, or further, depending on how its components are combined. From the electrons and the real vibrations alone, the static permittivity would be 14.8 in the plane of a and b and 19.1 along c, with a mean of 16.2.", "The lowest optical vibration's kinetic energy is 53% Sr and 44% O, and the highest one's 93% O.", "By site, the lowest vibration's kinetic energy is 51% Sr2 and 43% O1.", "The structure's symmetry forbids piezoelectricity."]}, "run_times": {"this_property": ["r²SCAN DFPT Γ-point phonons, permittivity and Born charges with their ground state (16 atoms, 98 k-points, further k-points of its own for the field's response): 1.8 min on 16 vCPUs (AMD EPYC).", "r²SCAN DFPT Γ-point phonons with their ground state (16 atoms, 324 k-points): 2.3 min on 16 vCPUs (AMD EPYC).", "Together these used 65 vCPU-minutes."]}}